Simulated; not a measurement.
{"material": "amorphous Ge₄₀Te₃₄Se₂₆", "family": "selector and phase-change alloys", "design": {"base": "Te", "second": "Se", "second_percent": 26, "third": "Ge", "third_percent": 40, "fourth": null, "fourth_percent": 0}, "nominal_atomic_percent": {"Ge": 40.0, "Se": 26.0, "Te": 34.0}, "method": "One cell of this glass, which learned potentials quenched from the melt and DFT then relaxed. One cell's values scatter about the glass's. The melts were cooled under a load, which was chosen to bring six trial glasses near their measured densities. So fast a quench leaves more disorder than a real glass has, and the composition may really crystallise or unmix. VASP then calculated the cells in r²SCAN+rVV10 at one k-point, without spin. A cell counts as relaxed if no force is over 0.15 eV/Å. A learned potential proposes how the ions follow a strain or a field, and directions in which it slides are pinned. That can leave one cell's modulus a fifth too high. The moduli are Voigt's averages, an upper bound. Neighbours are counted within 0.4 Å of the sum of their covalent radii but not across four-membered rings, and their means are over the atoms. The mean bond length averages each kind of bond's median. The formation energy is from the elements' crystals and molecules, whose runs had their own cutoff and k-meshes, with no correction. The electrons' responses are plain r²SCAN's. The spectrum is of independent electrons on a finer mesh, with the empty bands raised by HSE06's shift. Tauc's line is fitted where α is 100,000 to 400,000 per cm. The index is at 1550 nm, from that spectrum alone. The index leaves out the defects' absorption, below the Tauc gap or under 0.25 eV in r²SCAN. A nearly gapless cell's index can be a fifth from the others'.", "check_against_measurements": {"summary": "Against measurements on chalcogenide films and glasses, this method's mean error, and its root-mean-square error in a change, were: density 3% low and 4% (32 cases, and 1 with no value); Young's modulus 14% low and 20% (32 cases); index 7% high and 11% (18 cases); dielectric constant κ 4% high and 24% (8 cases, and 2 with no value); Tauc gap 22% low and 29% (27 cases). Over amorphous materials of all sorts, they were 1% high and 2% for 50 bond lengths, and 1% high and 13% for 53 coordination numbers. Between like materials the Tauc gap did no better than predicting no change. There were too few cases to judge dielectric constant κ. No formation energy or thermal conductivity was compared.", "properties": {"density": {"bar": "met", "least_change_taken_as_resolved": "10%"}, "Young's modulus": {"bar": "missed, with an error in a change of 20%, against a bar of 13% and 44% for predicting no change", "least_change_taken_as_resolved": "22%"}, "refractive index": {"bar": "missed, with an error in a change of 11%, against a bar of 3.5% and 22% for predicting no change", "least_change_taken_as_resolved": "13%"}, "mean bond length": {"bar": "missed, with an error in a change of 2.7% among films, against a bar of 2% and 22% for predicting no change", "least_change_taken_as_resolved": "4%"}, "mean coordination number": {"bar": "missed, with an error in a change of 13% (15% among films), against a bar of 10% and 69% for predicting no change", "least_change_taken_as_resolved": "17%"}}, "failed": {"Tauc gap, between like materials": "an error in a change of 29%, against a bar of 9% and 24% for predicting no change"}}, "atoms_in_the_cell": {"Ge": 40, "Se": 26, "Te": 34}, "density_g_per_cm3": 4.944, "youngs_modulus_gpa": 20.756, "mean_coordination": 2.9, "mean_bond_length_angstrom": 2.577, "formation_energy_ev_per_atom": -0.031, "static_dielectric_constant": 19.567, "refractive_index": 3.87, "tauc_gap_ev": 0.516, "bulk_modulus_gpa": 15.143, "shear_modulus_gpa": 8.162, "electronic_dielectric_constant": 12.468, "hse06_gap_between_levels_at_gamma_ev": 0.724, "failures": [], "structure_from_the_learned_potential": {"cubic_cell_side_angstrom": 14.517, "positions_angstrom": {"Ge": [[11.572, 13.616, 6.228], [1.525, 9.652, 6.362], [4.352, 0.73, 13.142], [13.321, 7.931, 1.089], [10.63, 1.571, 1.278], [13.526, 13.158, 10.805], [8.843, 12.168, 3.868], [12.11, 5.29, 13.196], [3.208, 6.865, 14.237], [5.434, 5.433, 6.458], [13.043, 4.793, 3.422], [14.003, 4.652, 11.382], [9.902, 12.55, 9.467], [7.319, 8.173, 5.937], [0.17, 2.532, 10.143], [9.439, 3.626, 5.417], [10.763, 7.234, 8.705], [1.83, 12.058, 13.178], [4.039, 7.521, 5.082], [4.174, 11.489, 5.037], [3.745, 13.345, 1.719], [7.589, 6.625, 2.976], [13.794, 1.278, 3.626], [0.517, 12.277, 3.033], [7.896, 3.108, 3.449], [7.079, 13.298, 0.375], [2.462, 3.665, 12.134], [5.803, 1.819, 6.057], [8.711, 7.169, 0.832], [9.476, 14.075, 12.732], [3.19, 3.509, 8.069], [4.253, 3.758, 0.653], [1.093, 6.89, 12.872], [10.478, 2.104, 11.8], [0.54, 12.466, 7.903], [13.504, 6.943, 6.148], [3.864, 1.441, 9.219], [8.133, 8.877, 9.895], [6.64, 8.154, 13.302], [11.938, 10.012, 3.913]], "Se": [[14.183, 11.018, 6.044], [11.726, 12.016, 8.025], [14.001, 7.15, 3.83], [4.57, 8.821, 14.308], [7.428, 5.95, 13.748], [2.65, 9.534, 4.24], [14.399, 14.389, 1.85], [6.177, 4.711, 2.927], [0.525, 3.275, 3.465], [2.793, 13.318, 4.064], [8.361, 7.139, 8.267], [11.422, 12.605, 4.064], [11.428, 1.825, 3.496], [9.434, 9.748, 3.414], [14.328, 13.23, 13.155], [11.94, 8.515, 7.079], [0.622, 4.586, 13.657], [4.381, 5.432, 8.691], [3.945, 12.998, 12.464], [8.367, 9.36, 14.412], [6.083, 8.552, 11.047], [1.372, 6.118, 10.648], [4.353, 5.174, 12.955], [8.874, 3.153, 1.23], [2.543, 1.942, 14.1], [5.92, 12.042, 1.982]], "Te": [[5.984, 8.603, 3.46], [9.736, 13.547, 0.93], [10.537, 8.722, 10.866], [7.379, 12.364, 12.494], [12.526, 10.439, 1.334], [14.392, 10.57, 9.959], [9.936, 4.949, 11.569], [8.937, 0.449, 9.166], [6.526, 0.885, 3.76], [7.411, 3.523, 7.279], [3.069, 11.336, 7.657], [1.299, 7.278, 7.355], [9.197, 0.183, 6.41], [7.684, 11.239, 8.802], [2.194, 11.148, 1.074], [5.463, 2.041, 11.153], [8.874, 10.411, 6.023], [11.125, 6.259, 1.189], [12.287, 1.509, 9.792], [5.021, 14.358, 7.521], [2.712, 5.708, 1.941], [5.143, 8.729, 7.361], [12.379, 4.611, 6.139], [11.393, 4.724, 9.137], [3.736, 3.336, 5.509], [2.066, 10.004, 11.539], [1.715, 0.389, 10.231], [13.223, 7.975, 12.789], [6.412, 1.281, 0.119], [12.262, 2.136, 13.861], [13.751, 0.543, 6.181], [0.646, 3.653, 7.818], [9.448, 6.278, 4.77], [11.105, 12.143, 11.786]]}}, "structure_relaxed_by_dft": {"cubic_cell_side_angstrom": 14.616, "positions_angstrom": {"Ge": [[11.927, 13.771, 6.245], [1.537, 9.698, 6.383], [4.49, 0.659, 13.125], [13.263, 7.865, 1.29], [10.799, 1.394, 1.4], [13.674, 13.227, 10.806], [9.156, 12.731, 3.89], [12.151, 5.14, 13.537], [3.183, 6.866, 14.116], [5.523, 5.553, 6.586], [12.922, 4.976, 3.688], [13.952, 4.378, 11.568], [9.961, 12.662, 9.438], [7.231, 8.349, 5.978], [0.202, 2.376, 10.18], [9.605, 3.962, 5.358], [10.685, 7.155, 9.001], [1.83, 12.108, 13.29], [3.985, 7.59, 5.121], [4.209, 11.59, 5.093], [3.883, 13.472, 1.587], [7.568, 6.766, 2.956], [14.018, 1.463, 3.729], [0.681, 12.734, 3.236], [8.096, 3.189, 3.433], [7.236, 13.414, 0.287], [2.39, 3.639, 12.013], [5.961, 1.868, 6.07], [8.6, 7.313, 0.76], [9.721, 14.272, 12.922], [3.257, 3.486, 8.085], [4.474, 3.814, 0.229], [0.966, 6.747, 12.922], [10.792, 1.861, 11.865], [0.327, 12.427, 7.828], [13.611, 7.0, 6.492], [3.915, 1.362, 9.176], [8.02, 8.878, 9.963], [6.491, 8.284, 13.323], [11.712, 10.079, 4.015]], "Se": [[14.118, 10.791, 6.07], [11.782, 12.108, 7.981], [13.916, 7.278, 4.125], [4.369, 8.928, 14.276], [7.24, 6.082, 13.835], [2.663, 9.636, 4.247], [0.249, 0.216, 1.938], [6.333, 4.724, 2.86], [0.394, 3.611, 3.675], [3.043, 13.529, 4.008], [8.317, 7.178, 8.316], [11.732, 12.736, 4.082], [11.598, 1.813, 3.622], [9.234, 10.28, 3.327], [14.438, 13.289, 13.205], [12.144, 8.508, 7.698], [0.655, 4.424, 13.759], [4.461, 5.375, 8.804], [4.006, 12.982, 12.615], [8.248, 9.492, 14.396], [5.925, 8.694, 11.067], [1.027, 5.981, 10.661], [4.29, 5.294, 12.671], [9.082, 3.013, 1.214], [2.708, 1.95, 14.036], [5.996, 12.09, 1.777]], "Te": [[5.903, 8.679, 3.464], [9.842, 13.486, 1.12], [10.249, 8.553, 11.216], [7.57, 12.676, 12.422], [12.615, 10.396, 1.48], [14.454, 10.591, 10.087], [9.94, 4.55, 11.899], [8.942, 0.425, 9.122], [6.727, 0.96, 3.802], [7.597, 3.598, 7.233], [2.934, 11.571, 7.612], [1.464, 7.343, 7.449], [9.905, 0.79, 6.516], [7.733, 11.273, 8.878], [2.124, 11.381, 1.173], [5.559, 1.955, 11.104], [8.64, 10.706, 5.965], [10.949, 6.297, 1.242], [12.424, 1.353, 9.716], [5.133, 14.436, 7.444], [2.922, 5.57, 1.688], [4.978, 8.753, 7.424], [12.375, 4.692, 6.47], [11.242, 4.604, 9.296], [3.864, 3.363, 5.528], [2.012, 10.013, 11.676], [1.805, 0.228, 10.165], [13.211, 7.821, 13.084], [6.512, 1.292, 0.052], [12.468, 1.686, 14.033], [14.302, 0.31, 6.146], [0.708, 3.702, 7.948], [9.456, 6.599, 4.774], [11.213, 12.327, 11.762]]}}, "run_times": ["melt and quench on a learned NEP in LAMMPS, and an anneal on PET-MAD-S 1.6, 6 runs (100 atoms): 879 to 1,150 s each on 4 vCPUs (AMD EPYC).", "r²SCAN+rVV10 relaxation in VASP, 6 runs (100 atoms): 354 to 1,059 s each on 16 vCPUs (AMD EPYC, Intel Xeon).", "r²SCAN response to a field in VASP, 4 runs (100 atoms): 2,340 to 4,034 s each on 16 vCPUs (AMD EPYC, Intel Xeon).", "r²SCAN+rVV10 elastic constants in VASP, 6 runs (100 atoms): 567 to 1,640 s each on 16 vCPUs (AMD EPYC, Intel Xeon).", "HSE06 levels in VASP, 4 runs (100 atoms): 179 to 233 s each on 16 vCPUs (AMD EPYC, Intel Xeon).", "r²SCAN optical spectrum in VASP, 4 runs (100 atoms): 363 to 983 s each on 16 vCPUs (AMD EPYC, Intel Xeon).", "r²SCAN+rVV10 force constants in VASP, 3 runs (100 atoms): 611 to 758 s each on 16 vCPUs (AMD EPYC, Intel Xeon)."]}